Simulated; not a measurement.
{"formula": "Cs5LiBi2", "space_group": "P6_3/mmc", "property": "relaxed structure and formation energy", "method": {"name": "r²SCAN+rVV10", "program": "dft"}, "notes": ["A learned potential took the relaxation's first steps, and DFT finished it. No distortion of lower symmetry was looked for, except any that an order of spins or orbitals brings, so the crystal may be unstable against one.", "The hull is built from a list of measured and predicted phases of these elements, in the same method. Most of those were relaxed by a learned potential and then loosely by DFT, which in a few left the potential's cell as it was.", "Without spin–orbit coupling, which lowers free atoms of Tl, Pb, Bi and Po, the cohesive energy is too high.", "A label such as Cs1 counts that element's sites, in the structure's order.", "The formation energy is relative to bcc Cs, bcc Li and rhombohedral Bi.", "Our list of phases has no other structure of this formula, so none was compared.", "Without spin–orbit coupling, the gap in r²SCAN+rVV10 of a compound of Pb, Bi or Po can be far wider than the real one, as it is in PbTe and Bi₂Te₃.", "With spin–orbit coupling a gap in r²SCAN+rVV10 is usually too narrow, so it needn't be nearer the real one than the gap without."], "caution": "Some of these results are doubtful; see the notes after them.", "structure": {"cell": {"a": 6.65, "c": 21.676}, "sites": [["Cs", "2c", "1/3", "2/3", 0.25], ["Cs", "4e", 0, 0, 0.1389], ["Cs", "4f", "1/3", "2/3", 0.0531], ["Li", "2d", "1/3", "2/3", 0.75], ["Bi", "4f", "1/3", "2/3", 0.6262]], "relaxed_in": "r²SCAN+rVV10", "before_relaxation": {"source": "a calculated one from the Alexandria database", "space_group": "P6_3/mmc", "cell": {"a": 6.786, "c": 22.318}, "sites": [["Cs", "2c", "1/3", "2/3", 0.25], ["Cs", "4e", 0, 0, 0.14], ["Cs", "4f", "1/3", "2/3", 0.0511], ["Li", "2d", "1/3", "2/3", 0.75], ["Bi", "4f", "1/3", "2/3", 0.627]]}}, "values": {"formation_energy_eV_per_atom": -0.532, "energy_above_hull_meV_per_atom": 27, "cohesive_energy_eV_per_atom": 1.86, "band_gap_eV": 0.3, "gap_is_direct": false, "least_direct_gap_eV": 0.63, "density_g_per_cm3": 4.36, "volume_Å3_per_atom": 51.88, "magnetic_order": "none", "formation_energy_with_spin_orbit_eV_per_atom": -0.529, "band_gap_with_spin_orbit_eV": 0.0, "states_at_fermi_level_with_spin_orbit_per_eV_per_atom": null, "dimensions_of_bonding": 3, "is_polar": false, "nearest_neighbours_Å": {"Li–Bi": 2.68, "Cs–Li": 3.84, "Cs–Bi": 3.85}, "neighbours": {"Cs1": "3 Li at 3.84 Å and 8 Cs (2 at 4.27 and 6 at 4.53 Å)", "Cs2": "3 Bi at 3.85 Å, 7 Cs (3 at 4.27, 3 at 4.53 and 1 at 4.82 Å) and 3 Li at 4.53 Å", "Cs3": "4 Bi (1 at 3.89 and 3 at 4.15 Å) and 7 Cs (4 at 4.27 and 3 at 4.48 Å)", "Li": "2 Bi at 2.68 Å (180° apart) and 9 Cs (3 at 3.84 and 6 at 4.53 Å)", "Bi": "1 Li at 2.68 Å and 7 Cs (3 at 3.85, 1 at 3.89 and 3 at 4.15 Å) [3 more Cs at 4.68 Å]"}, "lowest_mixture_of_other_formulas": [{"formula": "Cs3Bi", "space_group": "Fm-3m", "share_of_atoms": 0.75, "formation_energy_eV_per_atom": -0.538, "structure_is_from": "the Materials Project"}, {"formula": "CsLi2Bi", "space_group": "Pmmn", "share_of_atoms": 0.25, "formation_energy_eV_per_atom": -0.619, "structure_is_from": "OQMD"}], "energy_above_that_mixture_meV_per_atom": 27}, "notes_on_the_results": {"notes": ["The values with spin–orbit coupling rest on a further run, with no atom moved. All the others leave it out. Its states at the Fermi level have no value with spin–orbit coupling, since the mesh of k-points doesn't resolve so few.", "With a gap as narrow as this crystal's, r²SCAN+rVV10 can put the wrong valley lowest, as it does in Ge.", "The relaxed crystal is itself among the listed phases, one from Alexandria.", "No moments survive from a start with parallel spins.", "The band gap is indirect, from M to Γ. The least direct gap lies at Γ.", "With spin–orbit coupling any gap is at most 0.03 eV."], "on_the_method": {"known_error": "On compounds with a large volume per atom in our tests, it missed measured formation enthalpies by 0.06 eV per atom and volumes by 1.7% on average. Its competing phases and elements may have used any of our builds. Put on one zero, their energies agreed within 0.13 meV per atom in nine of ten, but about one magnetic run in fifty ended in another state."}}, "run_times": {"relaxation_and_ground_state": ["The learned potential PET-MAD, first guess at the structure, which DFT may not use (16 atoms): 12 s on 4 vCPUs (AMD EPYC).", "r²SCAN+rVV10 single point, 4 runs (16 atoms): from 20 s (32 k-points, light settings) to 33 s (16 k-points, spin-polarised) on 4 vCPUs (Intel Xeon), summing to 1.8 min.", "r²SCAN+rVV10 relaxation, 2 runs (16 atoms): 16 s (72 k-points, 2 steps) and 24 s (50 k-points, 7 steps) on 16 vCPUs (Intel Xeon).", "r²SCAN+rVV10 single point with band energies, 2 runs (16 atoms, 50 k-points): 5 s (bands at 8 k-points) and 22 s (bands at 38 k-points) on 16 vCPUs.", "r²SCAN+rVV10+SOC single point with band energies (16 atoms, 32 k-points, bands at 10 k-points): 50 s on 16 vCPUs (Intel Xeon).", "r²SCAN+rVV10+SOC single point with density of states (16 atoms, 50 k-points, 400-point k-mesh for the density of states): 8.4 min on 16 vCPUs (Intel Xeon).", "Together these used 2.9 vCPU-hours."]}}